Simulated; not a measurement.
{"step": "CCHCH2CHCCHCH2CO* → CCHCH2CHCCCH2CO* + H*", "face": "Ir(111)", "about": "Part of a network of reactions for the thermal atomic layer deposition of Ir on itself. The slab was cut from the crystal at rev-vdW-DF2's lattice (a = 3.859 Å), and is 11.1 Å thick, with its lowest 67% of atoms held. In rev-vdW-DF2's tests of this slab with Cl, CO and an adatom, a finer k-mesh than the energies' moved an energy of adsorption by up to 0.02 eV (1.0%), a wider cell (where the site was the same) by 0.05 eV (2.3%), and more held layers by 0.06 eV (2.9%), where the percentages are of those energies' mean size.", "method": "Plane-wave PAW DFT in our DFT code. rev-vdW-DF2 made the structures and vibrations, from starts that learned potentials proposed, and r²SCAN+rVV10, optB88-vdW and RPBE are single points on those structures. optB88-vdW is close kin to rev-vdW-DF2, so their agreement shows little, and RPBE has no dispersion, so it binds large fragments too weakly. A star marks what is adsorbed. Each fragment is alone in its cell on a clean face, where a film that grows is crowded and rough. Energies are electronic, with no zero-point energy unless they say so. The slab is Ir96, with its lowest 64 atoms held, in a cell of 1.03 nm² by 27.5 Å, with a dipole correction. Its k-mesh is 2×2 shifted for structures and 3×3 shifted for energies, which are extrapolated from a Gaussian smearing of 0.2 eV. Each energy had a search for lower electronic states. rev-vdW-DF2's also tested for a magnet, and the other methods have spin only where it found one. Wavenumbers are with the slab held still, so by the reduced mass the stretch of a bond to one of its atoms is too low, by up to about half where that atom is much the lighter. Reactants and products are each at their lowest found, and apart, from runs that aren't among those timed here. Atoms count as bonded within 1.22 times the sum of their covalent radii plus 0.1 Å, and hollows of different stacking aren't told apart.", "search": "The learned potential PET-MAD began 18 scans and 40 guesses with the bonds half made, and refined the lowest, which it also tried at 24 other places. Another learned potential climbed from 32 copies of the lowest tops. DFT tried 2 of the lowest paths, and a lower one may exist. Moves between sites and conformers are taken to be faster than the step. One calculator jumped between all these structures, which is the likely cause of any warning on its trajectory's energy.", "known_errors": ["Against 15 barriers of small molecules on Ru, Rh, Ir and NiAl, derived from measurements (three are those of functionals that match molecular beams, one of them RPBE), the mean absolute error was 0.41 eV (46% of the mean size) in rev-vdW-DF2, 0.50 (55%) in r²SCAN+rVV10, 0.35 (39%) in optB88-vdW and 0.16 (18%) in RPBE. On average rev-vdW-DF2 put the 7 from the gas 0.56 eV (77%) too low, the 5 splittings on the surface 0.29 eV (31%) too low and the 3 recombinations 0.28 eV (22%) too high. In rev-vdW-DF2, 29 differences between them of over 0.2 eV (0.87 on average) were 58% off, and 86% had the right sign. So rev-vdW-DF2 missed our pass mark (0.2 eV and 25%, with differences under 50% off and 85% right in sign). RPBE met it. Trends between faces are barely tested. No measured case had a halogen, a precursor or a large ligand, or was on Mo or a silicide.", "A random 162 steps were searched again on PET-MAD alone, about three times as hard and from another seed. In rev-vdW-DF2 its top was over 0.1 eV lower (about 14% of a typical barrier) in 24, and that much higher in 11. Only 10 of the lower ones were converged saddles that lead to the products, and those were at most 0.5 eV lower.", "As a test of the program alone, VASP made r²SCAN+rVV10 single points on the same structures for 1099 steps of smaller fragments without spin. Its barriers differed from our DFT code's by a mean 0.004 eV (0.6% of their mean size), and by at most 0.03."], "outcome": "The top is a saddle that was converged on DFT's forces, with a negative curvature along its mode. DFT relaxations from its two sides gave the structures before and after it. Those could stop at 0.05 eV/Å, so either may be a shelf and no true minimum.", "top_above_the_reactants_eV": {"rev-vdW-DF2": 0.63, "r²SCAN+rVV10": 0.69, "optB88-vdW": 0.69, "RPBE": 0.52, "range": "0.17 eV, 27% of their mean size (0.06 eV without RPBE)"}, "reaction_energy_eV": {"rev-vdW-DF2": -0.06, "r²SCAN+rVV10": -0.01, "optB88-vdW": -0.03, "RPBE": -0.19, "range": "0.18 eV, of values near zero (0.05 eV without RPBE)", "signs": "too near zero to tell"}, "rates": {"about": "By transition-state theory, at kT/h over the highest in free energy of the top and the two sides, with no tunnelling, diffusion or count of equivalent paths. Where two fragments meet, a constant is per site, and is to be multiplied by both coverages. The adsorbate's atoms vibrate harmonically on a rigid slab, with imaginary modes and those under 50 cm⁻¹ raised to that, which understates the entropy of what is loosely bound.", "°C": [200, 300, 400], "forward": {"rev-vdW-DF2_zero_point_change_to_the_top_eV": -0.15, "rev-vdW-DF2_prefactor_over_the_top_at_300_°C_per_s": "2.1e+13", "log10_rate_constant_per_s": {"rev-vdW-DF2": [8.1, 9.1, 9.8], "r²SCAN+rVV10": [7.5, 8.6, 9.4], "optB88-vdW": [7.4, 8.5, 9.3], "RPBE": [9.3, 10.1, 10.6], "range": [1.9, 1.6, 1.3], "range_without_RPBE": [0.7, 0.6, 0.5]}}, "backward": {"rev-vdW-DF2_zero_point_change_to_the_top_eV": -0.01, "rev-vdW-DF2_prefactor_over_the_top_at_300_°C_per_s": "4.2e+12", "log10_rate_constant_per_s": {"rev-vdW-DF2": [5.4, 6.7, 7.6], "r²SCAN+rVV10": [5.3, 6.6, 7.5], "optB88-vdW": [5.1, 6.4, 7.3], "RPBE": [5.2, 6.5, 7.4], "range": [0.3, 0.3, 0.3], "range_without_RPBE": [0.3, 0.3, 0.3]}}}, "in_rev-vdW-DF2": {"apart": {"CCHCH2CHCCHCH2CO*": "C to 3 Ir; C to 1 Ir (×4); C to 2 Ir; O to 1 Ir", "CCHCH2CHCCCH2CO*": "C to 3 Ir; C to 1 Ir (×3); C to 2 Ir (×2)", "H*": "H to 1 Ir"}, "along_the_path": {"before": {"eV_against_the_top_on_the_structures_mesh": -0.15, "parting_C10–H11_Å": 1.14, "bonded": "C to 3 Ir; C to 1 Ir (×4); C to 2 Ir"}, "top": {"eV_against_the_top_on_the_structures_mesh": 0.0, "parting_C10–H11_Å": 1.42, "bonded": "C to 3 Ir; C to 1 Ir (×3); C to 2 Ir (×2); H to 1 Ir"}, "after": {"eV_against_the_top_on_the_structures_mesh": -0.53, "parting_C10–H11_Å": 2.53, "bonded": "C to 3 Ir; C to 1 Ir (×3); C to 2 Ir (×2); H to 1 Ir"}}, "at_the_top": {"bonds_to_the_slab_Å": {"C1–Ir(s)": [1.98, 2.02, 2.09], "C2–Ir(s)": [2.24], "C7–Ir(s)": [2.17], "C9–Ir(s)": [2.04, 2.17], "C10–Ir(s)": [2.15, 2.23], "H11–Ir(s)": [1.68], "C15–Ir(s)": [2.04]}, "own_bonds_Å": {"C1–C2": 1.42, "C2–C4": 1.51, "C4–C7": 1.53, "C7–C9": 1.48, "C9–C10": 1.43, "C10–C12": 1.5, "C12–C15": 1.55, "C15–O16": 1.21}, "bader_charge_e": -0.72, "bader_charges_e": {"C1": -0.38, "C2": -0.05, "C4": 0.06, "C7": -0.05, "C9": -0.2, "C10": -0.17, "C12": 0.04, "C15": 0.86, "O16": -1.09}, "work_function_eV": {"clean": 5.75, "with_it": 4.77}, "d_band_centre_of_the_bonded_atoms_when_clean_eV": -2.13, "largest_move_of_a_slab_atom_Å": 0.17, "wavenumbers_cm-1": "648i 57 163 192 211 235 296 309 329 374 401 448 465 494 510 527 553 584 669 721 732 812 850 854 878 932 948 970 1004 1098 1122 1171 1173 1214 1233 1300 1357 1366 1374 1409 1648 1865 2852 2922 2962 2969 2970 3035", "structure_Å": "C1 0.00 0.00 1.30; C2 -1.01 -0.37 2.22; H3 -0.88 -1.31 2.77; C4 -1.88 0.65 2.91; H5 -1.43 0.89 3.89; H6 -2.87 0.20 3.12; C7 -2.10 1.96 2.14; H8 -2.79 2.62 2.69; C9 -0.90 2.64 1.62; C10 -0.21 3.88 1.78; H11 1.20 3.66 1.81; C12 -0.37 4.98 2.79; H13 0.26 4.83 3.69; H14 -1.42 5.04 3.12; C15 0.00 6.35 2.18; O16 0.32 7.27 2.89; Ir(s) -1.50 -0.78 0.07; Ir(s) 1.34 -0.79 0.09; Ir(s) -0.03 1.61 0.09; Ir(s) -2.87 1.63 0.14; Ir(s) -1.46 4.03 0.05; Ir(s) 1.32 3.99 0.16; Ir(s) -0.07 6.41 0.14"}}, "run_times": ["a search for a fragment's poses with the learned potential PET-MAD (112 atoms): 709 s on 16 vCPUs (AMD EPYC).", "a search for a step's saddles with the learned potential PET-MAD (112 atoms): 1,021 s on 16 vCPUs (AMD EPYC).", "rev-vdW-DF2 search for a saddle and its ends in our DFT code, with the learned potential PET-MAD choosing the steps (112 atoms): 814 s on 16 vCPUs (AMD EPYC).", "rev-vdW-DF2 relaxation of a slab in our DFT code (96 atoms): 58 s on 16 vCPUs (AMD EPYC).", "rev-vdW-DF2 single point on a slab in our DFT code, with a search for lower electronic states, 3 runs (96 to 112 atoms): 30 to 762 s each on 16 vCPUs (AMD EPYC).", "r²SCAN+rVV10 single point on a slab in our DFT code, with a search for lower electronic states, 2 runs (96 to 112 atoms): 206 to 348 s each on 16 vCPUs (AMD EPYC).", "optB88-vdW single point on a slab in our DFT code, with a search for lower electronic states, 2 runs (96 to 112 atoms): 52 to 103 s each on 16 vCPUs (AMD EPYC).", "RPBE single point on a slab in our DFT code, with a search for lower electronic states, 2 runs (96 to 112 atoms): 39 to 75 s each on 16 vCPUs (AMD EPYC).", "searches for saddles and their ends with a learned potential, and not DFT (112 atoms): 15 s on one shared H100.", "rev-vdW-DF2 force constants of an adsorbate by finite differences in our DFT code, 3 runs (112 atoms): 806 to 1,177 s each on 16 vCPUs (AMD EPYC)."]}